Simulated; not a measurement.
{"formula": "RbH2AsO3Se", "space_group": "Cm", "property": "refractive index and optical absorption", "method": {"name": "r²SCAN by independent particles, moved to HSE06's gap, without excitons, local fields, phonons or spin–orbit coupling", "program": "dft", "known_error": "In our tests on 54 crystals with direct gaps over 1.2 eV, it missed the refractive index measured below the gap by 3% on average, while Abbe numbers were about a quarter too high, and absorption near the edge was often only half the measured."}, "notes": ["Local fields, which are strong in a molecule or a molecular ion, would lower the index most along its bonds, and can halve the birefringence.", "The remaining notes are on the crystal's structure and ground state.", "The gap in r²SCAN is typically 20 to 30% too narrow, by our tests."], "caution": "Some of these results are doubtful; see the notes after them.", "values": {"refractive_index_at_long_wavelengths": 1.76, "electronic_permittivity": 3.11, "refractive_index_at_589_nm": 1.8, "refractive_index_at_589_nm_by_polarisation": {"at 32° from a": 1.72, "along b": 1.72, "at 14° from c": 1.95}, "birefringence_at_long_wavelengths": 0.208, "birefringence_at_589_nm": 0.229, "abbe_number": 31, "onset_of_direct_absorption_at_1_per_μm_eV": 4.21, "onset_above_band_gap_eV": 0.08, "onset_of_direct_absorption_at_10_per_μm_eV": 6.08, "direct_absorption_at_589_nm_per_μm": 0, "efficiency_of_an_ideal_solar_cell_0.5_μm_thick_by_direct_absorption_percent": 0.0}, "structure": {"cell": {"a": 6.851, "b": 6.633, "c": 6.299, "beta": 108.3}, "sites": [["Rb", "2a", 0, 0, 0], ["H", "4b", 0.1656, 0.1934, 0.6051], ["As", "2a", 0.4931, 0, 0.5121], ["O", "2a", 0.2473, 0, 0.5084], ["O", "4b", 0.1111, 0.3003, 0.6863], ["Se", "2a", 0.5506, 0, 0.1829]], "relaxed_in": "r²SCAN", "starting_structure": "a calculated one from the Alexandria database"}, "ground_state": {"method": "r²SCAN", "program": "dft", "energy_above_hull_meV_per_atom": 0, "magnetic_order": "none"}, "notes_on_the_results": {"notes": ["Every transition is moved up by 0.78 eV, which makes the least direct gap 4.17 eV, as in HSE06. The band gap in HSE06 is 4.14 eV, and without phonons nothing is absorbed between the two.", "The transition across r²SCAN's least direct gap, at Γ, is allowed: its Kane energy 2|p|²/m is 1.30 eV, as a mean over polarisations. That is summed over the 2 transitions within about 0.03 eV of the lowest.", "Some polarisation reaches 1 per μm at 4.18 eV, and at 4.77 eV all of them do, a spread of 0.58 eV. The first polarisation lies at 29° from a and the last at 19° from c, 82° apart.", "Up to 11 eV, the mean ε₂, smoothed by 0.1 eV, has 5 peaks, of which the lowest in energy and the most prominent are 0.36 at 5.3 eV, 4.5 at 7.2 eV, 3.9 at 8.4 eV and 4.0 at 9.9 eV.", "Spin–orbit coupling, which is left out, narrows the least direct gap by 0.11 eV, and may move the onsets by as much.", "The onsets share the error of HSE06's gap. In our tests on crystals other than halides to which it gave 4 to 6 eV, HSE06 missed 14 measured band gaps by 0.4 eV on average, nearly always too narrow, and 28 edges of absorption by as much, either way."]}, "run_times": {"this_property": ["HSE06 single point with band energies (8 atoms, 45 k-points, bands at 5 k-points): 13 s on 16 vCPUs (Intel Xeon).", "r²SCAN single point with independent-particle optics (8 atoms, 147 k-points, 58 bands, k·p interpolation between the k-points): 22 s on 4 vCPUs (AMD EPYC).", "r²SCAN single point with independent-particle optics (8 atoms, 147 k-points, 1 k-point for the optics, 15 empty bands): 12 s on 4 vCPUs (AMD EPYC).", "Together these used 5.7 vCPU-minutes."]}}